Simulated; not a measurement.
{"step": "CH2OH* → CHOH* + H*", "face": "Ir(211)", "about": "Part of a network of reactions for the thermal atomic layer deposition of Ir on itself. The slab was cut from the crystal at rev-vdW-DF2's lattice (a = 3.859 Å), and is 8.5 Å thick, with its lowest 50% of atoms held. It has (111) terraces three atoms wide, between (100) steps. In rev-vdW-DF2's tests of this slab with Cl, CO and an adatom, a finer k-mesh than the energies' moved an energy of adsorption by up to 0.008 eV (0.4%), a wider cell (where the site was the same) by 0.009 eV (0.5%), and more held layers by 0.02 eV (1.2%), where the percentages are of those energies' mean size.", "method": "Plane-wave PAW DFT in our DFT code. rev-vdW-DF2 made the structures and vibrations, from starts that learned potentials proposed, and r²SCAN+rVV10, optB88-vdW and RPBE are single points on those structures. optB88-vdW is close kin to rev-vdW-DF2, so their agreement shows little, and RPBE has no dispersion, so it binds large fragments too weakly. A star marks what is adsorbed. Each fragment is alone in its cell on a clean face, where a film that grows is crowded and rough. Energies are electronic, with no zero-point energy unless they say so. The slab is Ir72, with its lowest 36 atoms held, in a cell of 1.09 nm² by 25 Å, with a dipole correction. Its k-mesh is 2×2 shifted for structures and 3×3 shifted for energies, which are extrapolated from a Gaussian smearing of 0.2 eV. Each energy had a search for lower electronic states. rev-vdW-DF2's also tested for a magnet, and the other methods have spin only where it found one. Wavenumbers are with the slab held still, so by the reduced mass the stretch of a bond to one of its atoms is too low, by up to about half where that atom is much the lighter. Reactants and products are each at their lowest found, and apart, from runs that aren't among those timed here. Atoms count as bonded within 1.22 times the sum of their covalent radii plus 0.1 Å, and hollows of different stacking aren't told apart.", "search": "The learned potential PET-MAD began 18 scans and 40 guesses with the bonds half made, and refined the lowest, which it also tried at 24 other places. Another learned potential climbed from 32 copies of the lowest tops. DFT tried 3 of the lowest paths, and a lower one may exist. Moves between sites and conformers are taken to be faster than the step. One calculator jumped between all these structures, which is the likely cause of any warning on its trajectory's energy.", "known_errors": ["Against 15 barriers of small molecules on Ru, Rh, Ir and NiAl, derived from measurements (three are those of functionals that match molecular beams, one of them RPBE), the mean absolute error was 0.41 eV (46% of the mean size) in rev-vdW-DF2, 0.50 (55%) in r²SCAN+rVV10, 0.35 (39%) in optB88-vdW and 0.16 (18%) in RPBE. On average rev-vdW-DF2 put the 7 from the gas 0.56 eV (77%) too low, the 5 splittings on the surface 0.29 eV (31%) too low and the 3 recombinations 0.28 eV (22%) too high. In rev-vdW-DF2, 29 differences between them of over 0.2 eV (0.87 on average) were 58% off, and 86% had the right sign. So rev-vdW-DF2 missed our pass mark (0.2 eV and 25%, with differences under 50% off and 85% right in sign). RPBE met it. Trends between faces are barely tested. No measured case had a halogen, a precursor or a large ligand, or was on Mo or a silicide.", "A random 162 steps were searched again on PET-MAD alone, about three times as hard and from another seed. In rev-vdW-DF2 its top was over 0.1 eV lower (about 14% of a typical barrier) in 24, and that much higher in 11. Only 10 of the lower ones were converged saddles that lead to the products, and those were at most 0.5 eV lower.", "As a test of the program alone, VASP made r²SCAN+rVV10 single points on the same structures for 1099 steps of smaller fragments without spin. Its barriers differed from our DFT code's by a mean 0.004 eV (0.6% of their mean size), and by at most 0.03."], "outcome": "On the lowest proposed path DFT found no saddle, and its start relaxed straight to the products. The top is no stationary point: DFT relaxed it with its reacting coordinates held where PET-MAD's path was highest, and with springs on any other bond within the adsorbate that was about to part.", "top_above_the_reactants_eV": {"rev-vdW-DF2": 0.19, "r²SCAN+rVV10": 0.17, "optB88-vdW": 0.25, "RPBE": 0.13, "range": "0.12 eV, 65% of their mean size (0.08 eV without RPBE)"}, "reaction_energy_eV": {"rev-vdW-DF2": -0.55, "r²SCAN+rVV10": -0.6, "optB88-vdW": -0.48, "RPBE": -0.57, "range": "0.12 eV, 22% of their mean size (0.12 eV without RPBE)", "signs": "agree"}, "rates": {"about": "By transition-state theory, at kT/h over the highest in free energy of the top and the two sides, with no tunnelling, diffusion or count of equivalent paths. Where two fragments meet, a constant is per site, and is to be multiplied by both coverages. The adsorbate's atoms vibrate harmonically on a rigid slab, with imaginary modes and those under 50 cm⁻¹ raised to that, which understates the entropy of what is loosely bound.", "°C": [200, 300, 400], "forward": {"rev-vdW-DF2_zero_point_change_to_the_top_eV": -0.12, "rev-vdW-DF2_prefactor_over_the_top_at_300_°C_per_s": "3.6e+12", "log10_rate_constant_per_s": {"rev-vdW-DF2": [11.7, 11.9, 12.0], "r²SCAN+rVV10": [12.0, 12.1, 12.2], "optB88-vdW": [11.1, 11.4, 11.6], "RPBE": [12.4, 12.5, 12.5], "range": [1.3, 1.1, 0.9], "range_without_RPBE": [0.9, 0.7, 0.6]}}, "backward": {"rev-vdW-DF2_zero_point_change_to_the_top_eV": 0.03, "rev-vdW-DF2_prefactor_over_the_top_at_300_°C_per_s": "3.4e+12", "log10_rate_constant_per_s": {"rev-vdW-DF2": [4.3, 5.7, 6.7], "r²SCAN+rVV10": [3.9, 5.5, 6.5], "optB88-vdW": [4.3, 5.8, 6.8], "RPBE": [4.8, 6.1, 7.1], "range": [0.9, 0.6, 0.6], "range_without_RPBE": [0.4, 0.3, 0.3]}}}, "in_rev-vdW-DF2": {"apart": {"CH2OH*": "C to 1 Ir; O to 1 Ir", "CHOH*": "C to 2 Ir", "H*": "H to 2 Ir"}, "along_the_path": {"top": {"eV_against_the_top_on_the_structures_mesh": 0.0, "parting_C1–H2_Å": 1.33, "bonded": "C to 2 Ir; H to 1 Ir"}, "after": {"eV_against_the_top_on_the_structures_mesh": -0.75, "parting_C1–H2_Å": 2.83, "bonded": "C to 2 Ir; H to 2 Ir"}}, "at_the_top": {"bonds_to_the_slab_Å": {"C1–Ir(s)": [2.08, 2.3], "H2–Ir(s)": [1.73]}, "own_bonds_Å": {"C1–H2": 1.33, "C1–H3": 1.1, "C1–O4": 1.37, "O4–H5": 0.98}, "bader_charge_e": -0.07, "bader_charges_e": {"C1": 0.35, "H2": -0.02, "H3": 0.09, "O4": -1.05, "H5": 0.56}, "work_function_eV": {"clean": 5.53, "with_it": 5.41}, "d_band_centre_of_the_bonded_atoms_when_clean_eV": -1.9, "largest_move_of_a_slab_atom_Å": 0.06, "wavenumbers_cm-1": "76 99 238 292 349 465 591 787 1053 1124 1236 1337 1760 2944 3445", "structure_Å": "C1 0.00 0.00 1.71; H2 -1.23 0.51 1.75; H3 -0.23 -0.71 2.52; O4 0.85 0.96 2.19; H5 1.16 1.52 1.44; Ir(s) -1.46 0.63 0.05; Ir(s) 0.61 -1.11 0.05"}}, "run_times": ["a search for a fragment's poses with the learned potential PET-MAD (77 atoms): 138 s on 16 vCPUs (AMD EPYC).", "a search for a step's saddles with the learned potential PET-MAD (77 atoms): 888 s on 16 vCPUs (AMD EPYC).", "rev-vdW-DF2 search for a saddle and its ends in our DFT code, with the learned potential PET-MAD choosing the steps, 2 runs (77 atoms): 143 to 3,075 s each on 16 vCPUs (AMD EPYC, Intel Xeon).", "rev-vdW-DF2 relaxation of a slab in our DFT code (72 atoms): 37 s on 16 vCPUs (AMD EPYC).", "rev-vdW-DF2 single point on a slab in our DFT code, with a search for lower electronic states, 3 runs (72 to 77 atoms): 23 to 766 s each on 16 vCPUs (AMD EPYC, Intel Xeon).", "r²SCAN+rVV10 single point on a slab in our DFT code, with a search for lower electronic states, 2 runs (72 to 77 atoms): 120 to 168 s each on 16 vCPUs (AMD EPYC).", "optB88-vdW single point on a slab in our DFT code, with a search for lower electronic states, 2 runs (72 to 77 atoms): 48 to 177 s each on 16 vCPUs (AMD EPYC, Intel Xeon).", "RPBE single point on a slab in our DFT code, with a search for lower electronic states, 2 runs (72 to 77 atoms): 37 to 63 s each on 16 vCPUs (AMD EPYC).", "searches for saddles and their ends with a learned potential, and not DFT (77 atoms): 42 s on one shared H100.", "rev-vdW-DF2 force constants of an adsorbate by finite differences in our DFT code (77 atoms): 753 s on 16 vCPUs (Intel Xeon)."]}